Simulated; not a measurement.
{"formula": "Ge4Te3Se", "space_group": "R3m", "property": "point defect", "of": {"defect": "Ga on Ge's site", "site": ["Ge", "9b", 0.1575, 0.8425, 0.3335]}, "method": {"name": "HSE06 supercell at one k-point, with the atoms held where r²SCAN+rVV10 left them after a search in PBEsol, and corrected for its size", "program": "VASP 6.6.1, with our DFT code for the band gap and the permittivities, and pydefect 0.10.1 for the correction", "known_error": "Twenty donors' levels were 0.13 eV from measured ones on average, but the eight deeper than 0.1 eV were 0.3 off and the worst 1.2."}, "notes": ["Charges from +1 to −1 were calculated, in a supercell of 48 atoms whose images lie 10.2 Å apart. There, at one mean-value k-point, away from Γ, VASP relaxed eight defect structures with PBEsol, and then, with r²SCAN+rVV10, the best at each charge that the defect held. A relaxation stops, often at its first step in the second functional, once it is predicted to gain under 4 meV more in the first or 8 meV in the second, and that gain is counted. One that runs out of steps may have up to 50 meV left. The size correction (after Kumagai and Oba) uses a static permittivity of 38 to 106 by axis, from our DFT code's perturbation theory with r²SCAN. That functional gives this crystal a direct gap of only 0.35 eV, so the permittivity is a rough one, from a coarse k-mesh that avoids the points of high symmetry. Of two sites it is on the one that is lowest at a charge of −1, by 0.10 eV in PBEsol. Its other charges were started only there, and on another site its levels may differ.", "Only the nearest neighbours are listed, so longer bonds may be left out.", "The remaining notes are on the crystal's structure and ground state.", "The ground state's two gaps alone don't show whether spin–orbit coupling has inverted the bands."], "caution": "Some of these results are doubtful; see the notes after them.", "structure": {"cell": {"a": 8.236, "c": 10.785}, "sites": [["Ge", "3a", 0, 0, 0], ["Ge", "9b", 0.1575, 0.8425, 0.3335], ["Te", "9b", 0.1664, 0.8336, 0.802], ["Se", "3a", 0, 0, 0.4559]], "relaxed_in": "r²SCAN+rVV10", "starting_structure": "an ordered model of a disordered alloy, made by putting other elements into a structure from the Materials Project or the Crystallography Open Database and relaxing it with the learned potential PET-OMat"}, "values": {"host_band_gap_eV": 0.48}, "ground_state": {"method": "r²SCAN+rVV10", "program": "our DFT code", "energy_above_hull_meV_per_atom": 47, "magnetic_order": "none"}, "notes_on_the_results": {"notes": ["VASP then ran HSE06 on three of the defect's structures and on the perfect cell, with the atoms held. Those are the states that were stable in r²SCAN or might become so, and the hybrid hasn't tested any other charge. The valence-band top is the perfect cell's highest level, moved by r²SCAN's step from its k-point to the true top, and the gap of 0.5 eV is HSE06's by our DFT code. These values leave out spin–orbit coupling, which narrows the ground state's gap by 0.06 eV.", "A carrier that is widely spread in r²SCAN isn't shown to be localised in the hybrid. In so small a cell its exchange with itself and the size correction then make its level too deep, so that isn't settled.", "As the Fermi level rises through the gap, the defect's charge seems to go from +1 to −1. (+1/−1) isn't settled, and came out 0.32 eV above the valence-band top and 0.17 eV below the conduction-band bottom. It takes more than one electron at once, but there the charge 0 lies 0.04 eV higher, so near that a negative U isn't shown.", "Counting from the valence-band top, the study from r²SCAN+rVV10's energies, in the same gap, has (+1/−1) at 0.15 eV. Not all of that study's levels are settled.", "At a charge of −1, it has 1 Se at 2.73 Å and 4 Te at 2.84 to 3.14 Å, where Ge had 1 Se at 2.61 Å and 4 Te at 2.84 to 3.15 Å. At a charge of +1, it has 1 Se at 2.50 Å and 3 Te at 2.70 to 2.81 Å, where Ge had 1 Se at 2.61 Å and 4 Te at 2.84 to 3.15 Å, and lies 0.4 Å off the site.", "The remaining notes are on the crystal's structure and ground state.", "In r²SCAN+rVV10, a gap as narrow as this crystal's is often half the real one, or less."]}, "run_times": {"this_property": ["Our DFT code, r²SCAN single point, 2 runs (8 atoms): 6 s (54 k-points) and 7 s (196 k-points) on 4 vCPUs (AMD EPYC).", "Our DFT code, r²SCAN single point with band energies, 4 runs (8 atoms, 108 k-points): from 9 s (bands at 28 k-points) to 20 s (bands at 101 k-points) on 4 vCPUs (AMD EPYC), summing to 49 s.", "Our DFT code, HSE06 single point with band energies (8 atoms, 80 k-points, bands at 3 k-points): 69 s on 16 vCPUs (AMD EPYC).", "Our DFT code, r²SCAN DFPT permittivity and Born charges with their ground state (8 atoms, 50 k-points): 2.4 min on 4 vCPUs (AMD EPYC).", "Our DFT code, r²SCAN DFPT Γ-point phonons with their ground state (8 atoms, 50 k-points): 22 s on 16 vCPUs (AMD EPYC).", "pydefect, finite-size charge corrections, 9 runs: 2 to 3 s each on 4 vCPUs, summing to 20 s.", "Its runs, timed or not, include those on the perfect crystal, and the semilocal search for the defect's structures."]}}